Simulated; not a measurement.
{"reaction": "YCp3(py) → YCp3 + pyridine", "what": "Loss of py from tris(cyclopentadienyl)(pyridine)yttrium as a neutral molecule, in the gas", "ligands": {"Cp": "cyclopentadienyl", "py": "pyridine"}, "about": "Each species is calculated as one uncharged molecule in vacuum, in its lowest form found, whatever its form in a real solid, liquid or vapour. Molecules are chosen to fill series, and some have never been made.", "series": ["Loss of L from YCp3L as a neutral molecule, in the gas"], "method": {"program": "The DFT code, in Gaussian basis sets, with all electrons and scalar relativity (X2C).", "structures": "Shapes, conformers and spins were searched with the learned potential OrbMol-v2. The lowest few of each spin were then relaxed in PBE0-D3(BJ), which also gave the harmonic vibrations. That used x2c-TZVPPall on C and H, and the energies' basis on other atoms.", "energies": "Single points on those structures, each with a search for lower electronic states, in x2c-TZVPPall (quadruple zeta from K on) with added diffuse functions, and with no counterpoise correction. Open shells are unrestricted, and so is a singlet where that lowers it. Each species has the spin that is lowest in ωB97M-V, which is the main method. ωB97M(2) is a double hybrid.", "thermal_terms": "An ideal gas at 1 bar, of rigid rotors with PBE0-D3(BJ)'s unscaled harmonic vibrations. The entropy of modes under about 100 cm⁻¹ is damped by Grimme's formula. Only one conformer counts, so entropies and free energies of floppy molecules are rough. All the methods share these terms, and the spin–orbit shift.", "charges_and_bond_orders": "Intrinsic charges and spin populations come from the DFT code's own form of intrinsic atomic orbitals, and bond orders are Wiberg–Mayer indices in similar orbitals.", "spin_orbit_coupling": "Its shift is that of self-consistent two-component PBE0, in a triple-zeta basis with spin–orbit core potentials on heavy atoms. A light degenerate radical has its first-order lowering instead, and a free F, Cl or Br atom has its hydride's shift plus that lowering (an atom's from the DFT code's built-in PBE atom)."}, "check_against_measurements": "This reaction counts as unchecked, as the check had too few cases like it. On 25 measured binding enthalpies of neutral ligands (mostly CO on transition metals, and amines and ethers on group 13), ωB97M-V is off by a mean of 13 kJ/mol (12%), and misses the marks that were set beforehand.", "check_of_the_search": "Of 139 random reactions that were searched again, with 2.5 times the effort and other random starts, 0 of 263 species and 2 of 32 saddles came out over 4 kJ/mol lower. The largest fall in a barrier was 41 kJ/mol (13%). The reaction enthalpies moved by a mean of 0.1 kJ/mol (0.04%). That leaves out 1 whose repeat hadn't ended.", "products_less_reactants": {"enthalpy_at_298_K_kJ_per_mol": {"ωB97M-V": 75.0, "PBE0-D3(BJ)": 68.1, "r²SCAN-D4": 71.5, "ωB97M(2)": 76.0}, "agreement": "The 4 values agree on its sign. They span 8 kJ/mol, or 11% of ωB97M-V's.", "its_parts_kJ_per_mol": {"ωB97M-V electronic energy": 82.2, "spin–orbit shift": 0.0, "PBE0-D3(BJ) zero-point energy": -5.6, "heating to 298 K": -1.6}, "PBE0-D3(BJ)_entropy_at_298_K_J_per_mol_K": 158, "ωB97M-V_Gibbs_energy_at_1_bar_kJ_per_mol": {"298 K": 28, "500 K": -6, "700 K": -39}, "D3(BJ)_dispersion's_part_of_PBE0's_value_kJ_per_mol": 28.7}, "the_broken_bond_in_PBE0-D3(BJ)": {"ligand": "py", "distances_Å": {"Y–N": 2.584}, "bond_order": 0.32, "relaxed_force_constant_N_per_m": 54, "ligand's_intrinsic_charge_e": 0.17, "ligand's_Bader_charge_e": 0.03, "electronic_energy_to_part_the_unrelaxed_fragments_kJ_per_mol": 99, "their_relaxation_afterwards_kJ_per_mol": {"the rest": -23, "the ligand": 0}}, "ceilings_on_the_rate": {"method": "A rough ceiling, as no path was searched: the equilibrium constant, times the rate at which the two products would rejoin if every collision of hard spheres 5 Å across did so, and at most kT/h. A barrier to rejoining, a change of spin or the need to line up makes the real rate lower, perhaps by powers of ten. It's the forward rate alone, in the high-pressure limit, so a small molecule at a reactor's pressure can be far slower, and a surface far faster. The rates aren't checked against measurements, and an error of 10 kJ/mol changes one 8-fold at 300 °C. The methods share their entropies, whose error can be tenfold too, and isn't in the spread.", "200 °C": {"log10_of_the_rate_per_s": {"ωB97M-V": 9.8, "PBE0-D3(BJ)": 10.6, "r²SCAN-D4": 10.2, "ωB97M(2)": 9.7}, "spread_across_methods_in_powers_of_ten": 0.9, "in_ωB97M-V": {"set_by": "the products' parting", "ΔH_kJ_per_mol": 72, "log10_of_the_prefactor_of_exp(−ΔH/RT)_per_s": 17.8}}, "300 °C": {"log10_of_the_rate_per_s": {"ωB97M-V": 11.3, "PBE0-D3(BJ)": 11.9, "r²SCAN-D4": 11.6, "ωB97M(2)": 11.2}, "spread_across_methods_in_powers_of_ten": 0.7, "in_ωB97M-V": {"set_by": "the products' parting", "ΔH_kJ_per_mol": 71, "log10_of_the_prefactor_of_exp(−ΔH/RT)_per_s": 17.7}}, "400 °C": {"log10_of_the_rate_per_s": {"ωB97M-V": 12.3, "PBE0-D3(BJ)": 12.8, "r²SCAN-D4": 12.5, "ωB97M(2)": 12.2}, "spread_across_methods_in_powers_of_ten": 0.6, "in_ωB97M-V": {"set_by": "the products' parting", "ΔH_kJ_per_mol": 69, "log10_of_the_prefactor_of_exp(−ΔH/RT)_per_s": 17.6}}}, "species": [{"species": "YCp3(py)", "name": "tris(cyclopentadienyl)(pyridine)yttrium", "formula": "C20H20NY", "spin": "singlet", "starts_relaxed": {"by the learned potential": 48, "by DFT, until clearly higher": 1}, "in_PBE0-D3(BJ)": {"bonds_to_the_centre": [{"ligand": "Cp", "count": 2, "binds": "by 5 of its 5 possible donor atoms", "distances_Å": {"Y–C": [2.678, 2.695, 2.727, 2.73, 2.748]}, "sum_of_those_bonds'_orders": 0.94, "ligand's_intrinsic_charge_e": -0.45}, {"ligand": "Cp", "count": 1, "binds": "by 5 of its 5 possible donor atoms", "distances_Å": {"Y–C": [2.7, 2.712, 2.716, 2.717, 2.745]}, "sum_of_those_bonds'_orders": 0.94, "ligand's_intrinsic_charge_e": -0.46}, {"ligand": "py", "count": 1, "distances_Å": {"Y–N": 2.584}, "bond_order": 0.32, "relaxed_force_constant_N_per_m": 54, "ligand's_intrinsic_charge_e": 0.17}], "angles_degrees": {"Cp–Y–Cp": [117, 118, 119], "Cp–Y–N": [95, 98, 102]}, "centre's_charge_e": {"intrinsic": 1.19, "Bader": 1.97}, "dipole_moment_D": 5.79, "highest_filled_level_eV": -5.22, "orbital_gap_eV": 3.36, "zero_point_energy_kJ_per_mol": 901.0, "entropy_at_298_K_J_per_mol_K": 607, "strongest_harmonic_infrared_bands_[cm⁻¹,km/mol]": [[771, 97], [782, 176], [795, 357], [805, 68], [1039, 58]], "atoms_Å": "Y 0.000 0.000 0.000; C -1.394 -2.272 0.263; C -1.719 -1.805 -1.026; C -0.578 -1.934 -1.837; C 0.449 -2.499 -1.052; C -0.055 -2.716 0.238; H -2.065 -2.315 1.108; H -2.680 -1.430 -1.339; H -0.516 -1.686 -2.886; H 1.445 -2.746 -1.388; H 0.493 -3.138 1.065; C -0.195 2.647 -0.579; C -1.478 2.235 -0.175; C -1.994 1.378 -1.167; C -1.032 1.267 -2.190; C 0.079 2.047 -1.821; H 0.465 3.308 -0.040; H -1.987 2.528 0.731; H -2.971 0.921 -1.158; H -1.141 0.696 -3.099; H 0.977 2.195 -2.402; C 0.181 -0.747 2.605; C 1.491 -0.448 2.206; C 1.571 0.954 2.001; C 0.313 1.502 2.277; C -0.561 0.450 2.615; H -0.200 -1.725 2.849; H 2.296 -1.163 2.113; H 2.449 1.519 1.724; H 0.052 2.546 2.217; H -1.602 0.550 2.888; C 3.491 -0.099 -0.518; C 4.701 -0.230 -1.179; C 4.700 -0.342 -2.557; C 3.483 -0.322 -3.218; C 2.325 -0.188 -2.477; N 2.316 -0.076 -1.145; H 3.461 -0.015 0.559; H 5.622 -0.243 -0.611; H 5.628 -0.446 -3.106; H 3.423 -0.409 -4.295; H 1.358 -0.175 -2.961"}}, {"species": "YCp3", "name": "tris(cyclopentadienyl)yttrium", "formula": "C15H15Y", "spin": "singlet", "starts_relaxed": {"by the learned potential": 32, "by DFT, until clearly higher": 1}, "in_PBE0-D3(BJ)": {"bonds_to_the_centre": [{"ligand": "Cp", "count": 3, "binds": "by 5 of its 5 possible donor atoms", "distances_Å": {"Y–C": [2.656, 2.656, 2.673, 2.674, 2.71]}, "sum_of_those_bonds'_orders": 0.99, "ligand's_intrinsic_charge_e": -0.42}], "angles_degrees": {"Cp–Y–Cp": [120]}, "centre's_charge_e": {"intrinsic": 1.26, "Bader": 1.95}, "dipole_moment_D": 0.0, "highest_filled_level_eV": -5.59, "orbital_gap_eV": 4.24, "zero_point_energy_kJ_per_mol": 661.1, "entropy_at_298_K_J_per_mol_K": 484, "strongest_harmonic_infrared_bands_[cm⁻¹,km/mol]": [[229, 22], [281, 79], [793, 476], [804, 174], [1041, 89]], "atoms_Å": "Y 0.000 0.000 0.000; C 0.052 1.535 2.188; C -0.805 2.228 1.315; C -0.048 2.664 0.214; C 1.295 2.279 0.428; C 1.357 1.582 1.646; H -0.228 1.089 3.132; H -1.864 2.375 1.453; H -0.419 3.237 -0.625; H 2.125 2.491 -0.228; H 2.243 1.162 2.096; C -2.144 -0.526 -1.505; C -2.591 0.342 -0.482; C -2.529 -0.355 0.735; C -2.044 -1.657 0.468; C -1.835 -1.766 -0.918; H -2.096 -0.293 -2.560; H -2.926 1.358 -0.619; H -2.809 0.028 1.704; H -1.906 -2.444 1.195; H -1.474 -2.639 -1.436; C 1.263 -2.271 -0.556; C 2.141 -1.571 0.303; C 2.639 -0.459 -0.398; C 2.040 -0.441 -1.670; C 1.200 -1.574 -1.773; H 0.740 -3.185 -0.316; H 2.419 -1.867 1.305; H 3.338 0.268 -0.017; H 2.227 0.284 -2.449; H 0.621 -1.854 -2.639"}}, {"species": "pyridine", "name": "pyridine", "formula": "C5H5N", "smiles": "c1ccncc1", "spin": "singlet"}], "run_times": ["search over shapes, conformers and spins, with the learned potential OrbMol-v2, 3 runs (11 to 42 atoms): 12 to 459 s each on 4 vCPUs (AMD EPYC).", "PBE0-D3(BJ) relaxations and vibrations, in the DFT code (42 atoms): 754 s on 32 vCPUs (AMD EPYC).", "single points in four functionals, with PBE0's charges and bond orders, in the DFT code (42 atoms): 478 s on 32 vCPUs (AMD EPYC).", "PBE0-D3(BJ) relaxations and vibrations, in the DFT code (31 atoms): 228 s on 16 vCPUs (AMD EPYC).", "single points in four functionals, with PBE0's charges and bond orders, in the DFT code (31 atoms): 197 s on 16 vCPUs (AMD EPYC).", "PBE0-D3(BJ) relaxations and vibrations, in the DFT code (11 atoms): 23 s on 4 vCPUs (AMD EPYC).", "single points in four functionals, with PBE0's charges and bond orders, in the DFT code (11 atoms): 44 s on 4 vCPUs (AMD EPYC).", "PBE0 single points without and with spin–orbit coupling, in the DFT code, 2 runs (31 to 42 atoms): 23 to 65 s each on 16 vCPUs (AMD EPYC).", "PBE0 single points without and with spin–orbit coupling, in the DFT code (11 atoms): 5 s on 4 vCPUs (AMD EPYC).", "PBE0-D3(BJ) single points of the two unrelaxed fragments, in the DFT code (31 atoms): 50 s on 16 vCPUs (Intel Xeon)."]}